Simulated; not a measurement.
{"subject": "Diffusion of one Cu adatom at a close-packed step, with Zn in every second site of its edge, of Cu(100)", "series": ["Cu adatoms at a close-packed step of Cu(100), with a solute in its edge, in which the solute changes"], "substrate": "The cell has Cu₇₈Zn₂ and one adatom, in 10.07 × 11.54 Å at 84°, and is 22.9 Å high. It was cut from the fcc crystal (a = 3.561 Å in r²SCAN+rVV10), with close-packed rows along x, and its lowest 40 atoms are held. The slab is the vicinal (9 1 1) face, whose straight steps have no kinks and lie only four or five rows apart. The added element's arrangement is a chosen model, and wasn't compared with others, such as mixed, clustered or misfitted ones. The clean slab was relaxed in each semilocal method, also from one random shake, which found nothing lower by over 0.02 eV. No other reconstruction was tried, whatever the real face does.", "method": {"r²SCAN+rVV10": "Plane-wave PAW in the DFT code, with a cutoff of 450 eV (the middle of a smooth one), 3 × 3 k-points centred on Γ, Gaussian smearing of 0.15 eV extrapolated to zero, and a dipole correction. Sites and saddles were run without spin, unless a test of each found a lower magnetic state. Each site and saddle is converged to 0.03 eV/Å on DFT's own forces, and each saddle's DFT curvature along its path is negative or nearly zero, unless a doubt says otherwise. Forces had an SCF tolerance of 1e-6 eV an atom, which is looser than the default. Each energy had the default, and the program's search for lower electronic states.", "PBEsol": "Converged in the same way at its own lattice constant (+0.1%), with a cutoff of 420 eV. Its points began at r²SCAN+rVV10's, and it had no search of its own for other sites or paths.", "RPBE": "Converged in the same way at its own lattice constant (+3.2%), with a cutoff of 420 eV. Its points began at r²SCAN+rVV10's, and it had no search of its own for other sites or paths.", "search": "The learned potential PET-MAD-S v1.6.0 and then PET-OMAD-S v1.0.0, corrected to this case's 45 r²SCAN+rVV10 points, proposed the structures. From 35 unlike places it found 8 sites and traced 18 paths between sites, and 4 exchanges with one surface atom, of which DFT followed the lowest if it came within about 0.6 eV of the hops. Every energy here is DFT's, but which sites a saddle joins, and the stability of each point in other directions, rest on that corrected potential.", "left_out": "The energies have no zero-point or thermal part, and no spin–orbit coupling. The cell is neutral, and the surface has no defects but those named."}, "known_errors": ["Against 5 measured barriers along steps, r²SCAN+rVV10's median error is 35% (0.27 eV), and against 10 measured Ehrlich–Schwoebel barriers it is 0.15 eV (120% of their mean size), with 0.68 eV the worst. PBEsol's are 39% and 136%, and RPBE's 30% and 98%. Always guessing the median measured value would err by 18% and 0.05 eV (44%), so both miss our marks. It was noticed afterwards that one measured descent probably counts from a trap at the step's brink. Counted so, r²SCAN+rVV10's median error falls to 0.10 eV (85%), which still misses. Real steps have kinks, at which descent can be easier. On flat faces, mostly of metals, r²SCAN+rVV10's barriers have a median error of 26% against 87 measurements, which misses our mark of 20%.", "Against 26 measured adsorption energies of metal atoms, nearly all on metals, r²SCAN+rVV10's median error is 26% (0.53 eV; always guessing the measured median gives 15%), and it binds too strongly in 21. That misses our mark of 10%.", "A harder search from other starts, begun on another potential, was made for 7 random cases of this sort (1 slower one had not ended, and may do worse). It changed none of 27 barriers by over 0.03 eV, and 1 more had a value in only one of the searches. Rearranged structures are only met by chance, and it met one over 0.1 eV below the usual search's lowest in none of those cases.", "In 4 random cases at steps, one more layer with a finer k-mesh and more vacuum changed barriers by a mean of 0.02 eV (4% of their mean size) and at most 0.05 eV, and adsorption energies by a mean of 0.01 eV (1% or less of their mean size) and at most 0.01 eV. It changed one case's Ehrlich–Schwoebel barriers by more, from +0.09 to -0.06 eV by a hop, and from -0.07 to -0.16 by exchange. Wider terraces weren't tried. "], "meanings": "An adsorption energy is from the clean slab and the free atom, and is negative where the atom binds. The terrace's hop runs along the step, between the first and second rows behind the edge's own. A barrier for descending counts from the lowest site at the brink, or from the terrace's if the brink has none. An Ehrlich–Schwoebel barrier is the descent's saddle less that of the terrace's hop. In an exchange the adatom takes the place of an atom of the edge, and pushes it out to the step's foot. Exchange on the terrace and along the foot isn't covered, though on some (100) faces it is the terrace's easier move.", "energies_eV": {"barrier for hopping on the terrace": {"r²SCAN+rVV10": 0.625, "PBEsol": 0.633, "RPBE": 0.51}, "barrier for hopping along the step's foot": {"r²SCAN+rVV10": 0.404, "PBEsol": 0.408, "RPBE": 0.326}, "barrier for descending by a hop": {"r²SCAN+rVV10": 0.883, "PBEsol": 0.878, "RPBE": 0.648}, "Ehrlich–Schwoebel barrier, by a hop": {"r²SCAN+rVV10": 0.367, "PBEsol": 0.341, "RPBE": 0.207}, "barrier for descending by exchange": {"r²SCAN+rVV10": 0.392, "PBEsol": 0.403, "RPBE": 0.338}, "Ehrlich–Schwoebel barrier, by exchange": {"r²SCAN+rVV10": -0.124, "PBEsol": -0.134, "RPBE": -0.103}, "energy at the step's foot, from the terrace": {"r²SCAN+rVV10": -0.422, "PBEsol": -0.41, "RPBE": -0.303}, "adsorption energy at the step's foot": {"r²SCAN+rVV10": -3.846, "PBEsol": -3.787, "RPBE": -2.821}}, "agreement_between_methods": ["The barrier for hopping along the step's foot spans 0.082 eV among these 3 methods, or 22% of their mean size.", "The adsorption energy at the step's foot spans 1.025 eV among these 3 methods, or 29% of their mean size.", "Of descent by a hop and descent by exchange, descent by exchange is lower in r²SCAN+rVV10, PBEsol and RPBE.", "They agree on the sign of each energy that more than one of them gives."], "rates_per_second": {"about": "At 25, 100, 250 and 400 °C, for crossing one copy of that saddle from the site that its barrier counts from, by transition-state theory with no tunnelling or recrossing. Every method takes r²SCAN+rVV10's prefactors, which treat the adatom alone, on a held slab, as a quantum harmonic oscillator. The prefactors haven't been checked against measurements, and an error of 0.1 eV in a barrier changes a rate 49-fold at 25 °C and 5.6-fold at 400 °C.", "hopping on the terrace": {"prefactor": "3.7e12, 3.7e12, 3.7e12, 3.7e12 (from vibrations of 3.8, 3.8 and 5.2 THz at the site, and 3.6 and 5.7 THz across the saddle)", "r²SCAN+rVV10": "1.0e2, 1.3e4, 3.5e6, 7.7e7", "PBEsol": "7.4e1, 1.0e4, 2.9e6, 6.7e7", "RPBE": "8.9e3, 4.8e5, 4.5e7, 5.6e8", "fastest_over_slowest": "1.2e2, 46, 15, 8.3"}, "hopping along the step's foot": {"prefactor": "3.9e12, 3.9e12, 3.8e12, 3.8e12 (from vibrations of 3.6, 4.2 and 5.2 THz at the site, and 3.6 and 5.7 THz across the saddle)", "r²SCAN+rVV10": "5.8e5, 1.4e7, 4.9e8, 3.6e9", "PBEsol": "4.9e5, 1.2e7, 4.5e8, 3.4e9", "RPBE": "1.2e7, 1.5e8, 2.8e9, 1.4e10", "fastest_over_slowest": "24, 13, 6.2, 4.1"}, "descending by a hop": {"prefactor": "4.1e12, 4.0e12, 4.0e12, 4.0e12 (from vibrations of 3.8, 3.8 and 5.1 THz at the site, and 3.3 and 5.5 THz across the saddle)", "r²SCAN+rVV10": "4.8e-3, 4.8e0, 1.3e4, 9.8e5", "PBEsol": "5.9e-3, 5.6e0, 1.4e4, 1.1e6", "RPBE": "4.5e1, 7.2e3, 2.3e6, 5.6e7", "fastest_over_slowest": "9.4e3, 1.5e3, 1.8e2, 57"}, "descending by exchange": {"prefactor": "3.7e12, 3.7e12, 3.7e12, 3.7e12 (assumed to be that for hopping on the terrace, so these rates may be tenfold off or more)", "r²SCAN+rVV10": "8.8e5, 1.9e7, 6.2e8, 4.3e9", "PBEsol": "5.7e5, 1.3e7, 4.8e8, 3.5e9", "RPBE": "7.2e6, 1.0e8, 2.0e9, 1.1e10", "fastest_over_slowest": "13, 7.5, 4.2, 3.1"}}, "sites_and_saddles_in_r²SCAN+rVV10": {"terrace site": {"nearest_neighbours_A": "4 Cu at 2.38", "distance_beyond_the_edge's_row_A": -3.74, "height_over_the_edge's_row_A": 1.65, "most_displaced_atom_of_the_slab": "Cu, by 0.05 Å", "adatom's_Bader_charge_e": -0.03, "adatom's_Hirshfeld_moment_muB": 0.0, "change_in_the_work_function_eV": -0.12, "atoms_around_the_adatom_A": "Cu 0.00 0.00 0.00; Cu -1.28 -1.01 -1.73; Cu 1.28 -1.01 -1.73; Cu -1.28 1.49 -1.35; Cu 1.28 1.49 -1.35; Cu 0.00 0.53 -3.30; Cu 0.00 -1.96 -3.67; Cu -2.51 0.53 -3.29; Cu 2.52 0.53 -3.29; Cu 0.00 3.01 -2.91"}, "saddle on the terrace": {"energy_over_the_terrace_site_eV": 0.625, "nearest_neighbours_A": "2 Cu at 2.28", "distance_beyond_the_edge's_row_A": -3.73, "height_over_the_edge's_row_A": 1.9, "most_displaced_atom_of_the_slab": "Cu, by 0.06 Å", "adatom's_Bader_charge_e": 0.0, "adatom's_Hirshfeld_moment_muB": 0.0, "change_in_the_work_function_eV": -0.19, "adatom's_rough_share_of_the_motion_along_the_path": 0.94, "atoms_around_the_adatom_A": "Cu 0.00 0.00 0.00; Cu 0.00 -0.99 -2.05; Cu 0.00 1.56 -1.67; Cu 2.49 1.49 -1.59; Cu -2.49 1.49 -1.59; Cu -2.49 -0.96 -1.96; Cu 2.49 -0.96 -1.96; Cu 1.27 0.56 -3.56; Cu -1.27 0.56 -3.56; Cu 0.00 -3.44 -2.38"}, "site at the brink": {"energy_over_the_terrace_site_eV": 0.109, "nearest_neighbours_A": "1 Cu at 2.37, 1 Cu at 2.38, 1 Cu at 2.39, 1 Zn at 2.41", "distance_beyond_the_edge's_row_A": -1.26, "height_over_the_edge's_row_A": 1.64, "most_displaced_atom_of_the_slab": "Zn, by 0.08 Å", "adatom's_Bader_charge_e": -0.07, "adatom's_Hirshfeld_moment_muB": 0.0, "change_in_the_work_function_eV": -0.11, "atoms_around_the_adatom_A": "Cu 0.00 0.00 0.00; Cu -1.27 -1.01 -1.73; Cu 1.30 -1.00 -1.72; Cu -1.25 1.50 -1.38; Zn 1.31 1.57 -1.28; Cu 0.02 0.57 -3.30; Cu 0.02 -1.92 -3.65; Cu -2.49 0.56 -3.28; Cu 2.53 0.57 -3.27; Cu 0.02 3.09 -2.83"}, "saddle of the descent by a hop": {"energy_over_the_terrace_site_eV": 0.992, "nearest_neighbours_A": "1 Cu at 2.29, 1 Zn at 2.33", "distance_beyond_the_edge's_row_A": 0.64, "height_over_the_edge's_row_A": 1.9, "most_displaced_atom_of_the_slab": "Zn, by 0.08 Å", "adatom's_Bader_charge_e": -0.06, "adatom's_Hirshfeld_moment_muB": 0.0, "change_in_the_work_function_eV": -0.19, "adatom's_rough_share_of_the_motion_along_the_path": 0.98, "atoms_around_the_adatom_A": "Cu 0.00 0.00 0.00; Cu 1.14 -0.33 -1.96; Zn -1.43 -0.31 -1.82; Cu -0.14 1.26 -3.38; Cu 1.12 -2.80 -2.30; Cu -1.40 -2.82 -2.31; Cu -0.15 -1.27 -3.84; Zn 3.62 -0.30 -1.89"}, "saddle of the descent by exchange": {"energy_over_the_terrace_site_eV": 0.501, "nearest_neighbours_A": "1 Cu at 2.28, 1 Cu at 2.33, 1 Zn at 2.34, 1 Cu at 2.50, 1 Cu at 2.72", "distance_beyond_the_edge's_row_A": -0.87, "height_over_the_edge's_row_A": 1.06, "most_displaced_atom_of_the_slab": "Zn, by 1.18 Å, with its neighbours 1 Cu at 2.34, 1 Cu at 2.36, 1 Cu at 2.41, 1 Cu at 2.63 Å", "adatom's_Bader_charge_e": -0.07, "adatom's_Hirshfeld_moment_muB": 0.0, "change_in_the_work_function_eV": -0.03, "adatom's_rough_share_of_the_motion_along_the_path": 0.53, "atoms_around_the_adatom_A": "Cu 0.00 0.00 0.00; Cu 0.86 -1.68 -1.28; Cu -1.81 1.17 -0.88; Zn 0.80 2.16 -0.44; Cu -1.70 -1.41 -1.18; Cu -0.47 0.10 -2.68; Cu 1.98 0.06 -2.75; Cu 3.15 1.07 -0.88; Cu -0.55 2.66 -2.38; Cu 3.31 -1.43 -1.24; Cu -0.49 -2.41 -3.16; Cu -3.00 0.10 -2.74; Cu 2.02 2.60 -2.41"}, "site at the step's foot": {"energy_over_the_terrace_site_eV": -0.422, "nearest_neighbours_A": "1 Cu at 2.37, 1 Cu at 2.38, 1 Cu at 2.44, 1 Cu at 2.45, 1 Cu at 2.48", "distance_beyond_the_edge's_row_A": 2.52, "height_over_the_edge's_row_A": -0.05, "most_displaced_atom_of_the_slab": "Cu, by 0.06 Å", "adatom's_Bader_charge_e": -0.01, "adatom's_Hirshfeld_moment_muB": 0.0, "change_in_the_work_function_eV": -0.07, "atoms_around_the_adatom_A": "Cu 0.00 0.00 0.00; Cu 1.30 -0.91 -1.77; Cu -1.30 -0.91 -1.77; Cu -1.26 1.57 -1.38; Cu 1.26 1.58 -1.38; Cu 0.00 -2.46 -0.31; Cu 0.00 0.59 -3.35; Zn 2.51 -2.46 -0.24; Zn -2.51 -2.46 -0.24; Cu 0.00 -1.89 -3.73"}, "saddle along the step's foot": {"energy_over_the_terrace_site_eV": -0.017, "nearest_neighbours_A": "1 Cu at 2.26, 1 Cu at 2.47, 1 Zn at 2.50, 1 Cu at 2.55", "distance_beyond_the_edge's_row_A": 2.26, "height_over_the_edge's_row_A": 0.25, "most_displaced_atom_of_the_slab": "Cu, by 0.18 Å", "adatom's_Bader_charge_e": 0.0, "adatom's_Hirshfeld_moment_muB": 0.0, "change_in_the_work_function_eV": -0.09, "adatom's_rough_share_of_the_motion_along_the_path": 0.89, "atoms_around_the_adatom_A": "Cu 0.00 0.00 0.00; Cu -0.10 -0.64 -2.16; Cu -0.10 1.84 -1.64; Zn 1.17 -2.16 -0.46; Cu -1.31 -2.11 -0.55; Cu 2.42 -0.58 -1.97; Cu -2.61 -0.57 -1.98; Cu 2.41 1.87 -1.64; Cu -2.60 1.87 -1.66; Cu 1.18 0.89 -3.61; Cu -1.36 0.90 -3.62; Cu -0.09 -3.15 -2.46"}}, "clean_surface": {"work_function_eV": {"r²SCAN+rVV10": 4.5, "PBEsol": 4.51, "RPBE": 4.2}}, "free_atom": {"moment_muB": {"r²SCAN+rVV10": 1.0, "PBEsol": 1.0, "RPBE": 1.0}}, "run_times": ["r²SCAN+rVV10 relaxation of a bulk metal in the DFT code (1 atoms): 8 s on 8 vCPUs (AMD EPYC).", "r²SCAN+rVV10 relaxation of a clean slab (80 atoms): 424 s on 16 vCPUs (AMD EPYC).", "search for sites and paths on the learned potential PET-MAD-S v1.6.0 (81 atoms): 632 s on 8 vCPUs (AMD EPYC).", "r²SCAN+rVV10 single points that steer the search in the DFT code, 6 runs (81 atoms): 143 to 243 s each on 16 vCPUs (AMD EPYC, Intel Xeon).", "search for sites and paths on the learned potential PET-OMAD-S v1.0.0, corrected to the DFT points so far (81 atoms): 389 s on 8 vCPUs (AMD EPYC).", "r²SCAN+rVV10 points that settle a minimum, and its search for lower states, in the DFT code, 5 runs (81 atoms): 421 to 1,636 s each on 16 vCPUs (AMD EPYC, Intel Xeon).", "r²SCAN+rVV10 points that settle a saddle, and its search for lower states, in the DFT code, 7 runs (81 atoms): 423 to 1,180 s each on 16 vCPUs (AMD EPYC, Intel Xeon).", "search for sites and paths on the learned potential PET-OMAD-S v1.0.0, corrected to the DFT points so far, 3 runs (81 atoms): 175 to 643 s each on 16 vCPUs (AMD EPYC).", "r²SCAN+rVV10 single point of a clean slab, with the search for lower states, in the DFT code (80 atoms): 451 s on 16 vCPUs (AMD EPYC).", "r²SCAN+rVV10 states of a free atom in the DFT code (1 atoms): 31 s on 8 vCPUs (AMD EPYC).", "r²SCAN+rVV10 single points for the adatom's vibrations in the DFT code, 6 runs (81 atoms): 227 to 359 s each on 16 vCPUs (AMD EPYC, Intel Xeon).", "PBEsol relaxation of a bulk metal in the DFT code (1 atoms): 7 s on 8 vCPUs (AMD EPYC).", "PBEsol relaxation of a clean slab, 2 runs (80 atoms): 68 to 489 s each on 16 vCPUs (Intel Xeon).", "PBEsol single point of a clean slab, with the search for lower states, in the DFT code (80 atoms): 274 s on 16 vCPUs (AMD EPYC).", "PBEsol states of a free atom in the DFT code (1 atoms): 11 s on 8 vCPUs (AMD EPYC).", "PBEsol points that settle a minimum, and its search for lower states, in the DFT code, 3 runs (81 atoms): 210 to 494 s each on 16 vCPUs (AMD EPYC, Intel Xeon).", "PBEsol points that settle a saddle, and its search for lower states, in the DFT code, 6 runs (81 atoms): 226 to 882 s each on 16 vCPUs (AMD EPYC, Intel Xeon).", "RPBE relaxation of a bulk metal in the DFT code (1 atoms): 6 s on 8 vCPUs (AMD EPYC).", "RPBE relaxation of a clean slab, 2 runs (80 atoms): 74 to 419 s each on 16 vCPUs (AMD EPYC, Intel Xeon).", "RPBE single point of a clean slab, with the search for lower states, in the DFT code (80 atoms): 534 s on 16 vCPUs (Intel Xeon).", "RPBE states of a free atom in the DFT code (1 atoms): 11 s on 8 vCPUs (AMD EPYC).", "RPBE points that settle a minimum, and its search for lower states, in the DFT code, 3 runs (81 atoms): 233 to 694 s each on 16 vCPUs (AMD EPYC, Intel Xeon).", "RPBE points that settle a saddle, and its search for lower states, in the DFT code, 6 runs (81 atoms): 266 to 403 s each on 16 vCPUs (AMD EPYC, Intel Xeon)."]}